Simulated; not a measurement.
{"formula": "Na5Os3O12", "space_group": "P31m", "property": "relaxed structure and formation energy", "method": {"name": "r²SCAN", "program": "dft", "known_error": "On oxides and halides in our tests, it missed measured formation enthalpies by 0.07 eV per atom and volumes by 1% on average. Its competing phases and elements may have used any of our builds. Put on one zero, their energies agreed within 0.13 meV per atom in nine of ten, but about one magnetic run in fifty ended in another state."}, "notes": ["A learned potential took the relaxation's first steps, and DFT finished it. No distortion of lower symmetry was looked for, except any that an order of spins or orbitals brings, so the crystal may be unstable against one.", "The values with spin–orbit coupling rest on a further run, with no atom moved and the spins started along c. All the others leave it out.", "The hull is built from a list of measured and predicted phases of these elements, in the same method. Most of those were relaxed by a learned potential and then loosely by DFT, which in a few left the potential's cell as it was.", "In our tests the cohesive energies of 22 transition metals missed by 0.4 eV per atom on average, and a compound carries its elements' errors in proportion.", "The states at the Fermi level are averaged over about 0.1 eV.", "A label such as Na1 counts that element's sites, in the structure's order.", "The formation energy is relative to bcc Na, hcp Os and O₂ molecules.", "Our list of phases has no other structure of this formula, so none was compared.", "Without a U, r²SCAN can turn an insulating oxide or halide with moments into a metal.", "r²SCAN can give a metal moments that are too large, or that the real one lacks, and can choose the wrong order."], "caution": "Some of these results are doubtful; see the notes after them.", "structure": {"cell": {"a": 9.439, "c": 3.187}, "sites": [["Na", "2b", "1/3", "2/3", 0], ["Na", "3c", 0.285, 0, 0.0043], ["Os", "3c", 0.6631, 0, 0.5763], ["O", "3c", 0.5331, 0, 0.0268], ["O", "3c", 0.7934, 0, 0.0275], ["O", "6d", 0.2142, 0.7749, 0.485]], "relaxed_in": "r²SCAN", "before_relaxation": {"source": "a guess, made by putting other elements into another crystal's structure, and relaxing or resizing it with learned potentials", "space_group": "P31m", "cell": {"a": 9.432, "c": 3.223}, "sites": [["Na", "2b", "1/3", "2/3", 0], ["Na", "3c", 0.2829, 0, 0.0101], ["Os", "3c", 0.6613, 0, 0.5745], ["O", "3c", 0.5293, 0, 0.0166], ["O", "3c", 0.7935, 0, 0.019], ["O", "6d", 0.2119, 0.7716, 0.4818]]}}, "values": {"formation_energy_eV_per_atom": -1.459, "energy_above_hull_meV_per_atom": 16, "cohesive_energy_eV_per_atom": 4.65, "band_gap_eV": 0.0, "states_at_fermi_level_per_eV_per_atom": 0.18, "unenhanced_sommerfeld_coefficient_mJ_per_K2_per_mol_of_atoms": 0.43, "density_g_per_cm3": 5.93, "volume_Å3_per_atom": 12.3, "magnetic_order": "ferromagnetic", "kind_of_order_is_decided_in_this_method": false, "net_moment_μB_per_formula_unit": 1.0, "formation_energy_with_spin_orbit_eV_per_atom": -1.465, "band_gap_with_spin_orbit_eV": 0.0, "states_at_fermi_level_with_spin_orbit_per_eV_per_atom": 0.2, "dimensions_of_bonding": 3, "is_polar": true, "nearest_neighbours_Å": {"Os–O": 1.78, "Na–O": 2.34}, "neighbours": {"Na1": "9 O (3 at 2.42, 3 at 2.48 and 3 at 2.74 Å)", "Na2": "7 O at 2.34 to 2.51 Å", "Os": "6 O (2 at 1.78, 2 at 1.89 and 2 at 2.14 Å) [OsO₆ octahedron, uneven bonds, angles 70 to 104°]", "O1": "2 Os at 1.89 and 2.14 Å and 3 Na (1 at 2.34 and 2 at 2.74 Å)", "O2": "2 Os at 1.89 and 2.14 Å (104° apart) and 2 Na at 2.41 Å", "O3": "1 Os at 1.78 Å and 4 Na at 2.42 to 2.51 Å"}, "shortest_distances_of_other_pairs_Å": {"Na–Na": 3.19, "Os–Os": 3.19, "Na–Os": 3.26}, "lowest_mixture_of_other_formulas": [{"formula": "Na2OsO4", "space_group": "Pba2", "share_of_atoms": 0.7, "formation_energy_eV_per_atom": -1.529, "structure_is_by_analogy": true}, {"formula": "NaOsO4", "space_group": "I4_1/a", "share_of_atoms": 0.3, "formation_energy_eV_per_atom": -1.349, "structure_is_by_analogy": true}], "energy_above_that_mixture_meV_per_atom": 16}, "notes_on_the_results": {"notes": ["Through its 9 O, Na1 shares faces with 5 Na, edges with 6 Os, and corners with 9 Na. Through its 7 O, Na2 shares faces with 2 Na, edges with 2 Na and 4 Os, and corners with 6 Na and 2 Os. Through its 6 O, Os shares edges with 8 Na and 2 Os, and corners with 2 Na.", "The relaxed crystal is itself among the listed phases, one built by analogy with a form of Na₅Np₃O₁₂.", "The magnetic order is undecided, since a rougher run with opposed spins, which are slight within the atomic spheres, ended near or below parallel spins and wasn't followed up.", "Its electrons could fill whole bands, but these overlap the next by at least 1.24 eV."]}, "run_times": {"relaxation_and_ground_state": ["The learned potential PET-MAD, first guess at the structure, which DFT may not use (20 atoms): 14 s on 4 vCPUs (AMD EPYC).", "r²SCAN single point, 2 runs (20 atoms): 23 s (176 k-points, light settings) and 32 s (48 k-points, spin-polarised) on 4 vCPUs (Intel Xeon).", "r²SCAN single point, 10 runs: from 9 s (20 atoms, 162 k-points, spin-polarised, light settings) to 60 s (20 atoms, 432 k-points, spin-polarised) on 16 vCPUs, summing to 4.5 min.", "r²SCAN relaxation (20 atoms, 192 k-points, spin-polarised, 8 steps): 52 s on 16 vCPUs (Intel Xeon).", "r²SCAN single point with band energies, 3 runs (20 atoms, 432 k-points, spin-polarised): from 45 s (bands at 146 k-points) to 54 s (bands at 21 k-points) on 16 vCPUs, summing to 2.5 min.", "r²SCAN single point with density of states (20 atoms, 81 k-points, 648-point k-mesh for the density of states, spin-polarised): 41 s on 16 vCPUs (Intel Xeon).", "r²SCAN+SOC single point with density of states (20 atoms, 81 k-points, 648-point k-mesh for the density of states): 81 s on 16 vCPUs (Intel Xeon).", "Together these used 2.7 vCPU-hours."]}}